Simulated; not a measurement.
{"property": "core-level binding energies and their shifts (XPS)", "surface": "bare Ge(100), with buckled dimers (p(2×2))", "species": "HBr (hydrogen bromide), after a reaction on the surface. It is split into Br (bonded to the surface's Ge) and H (bonded to the surface's Ge). Within the adsorbate 1 Br–H bond opened.", "structure_from": "r²SCAN+rVV10 in our DFT code relaxed it, after a search with a learned potential. That search was for the whole adsorbate and met this product on the way, so other products may lie lower, and the barrier to it wasn't calculated. In that functional it lies at -2.15 eV from the clean slab and the free adsorbate.", "series": ["Core levels of the products of the adsorption of the hydrides of Ge, As, Se and Br on bare Ge(100), with buckled dimers (p(2×2)), changing the element", "Core levels of the products of the adsorption of the hydrogen halides on bare Ge(100), with buckled dimers (p(2×2)), changing the halogen", "Core levels of the products of the adsorption of HBr on the bare (100) faces of group IV, changing the crystal", "Core levels of the products of the adsorption of HBr on Ge(100), changing how the surface is ended"], "slab": "The slab was cut from the bulk crystal, with 7 atomic layers and an H-capped back. The lowest 2 layers and their H are held. Here its cell has 56 Ge, 17 H and Br in all, on 1.28 nm², which makes 0.78 of the added species per nm². The p(2×2) buckling stands in for the real face's closely related c(4×2).", "definition": "A binding energy is the energy that takes one electron out of that atom's core shell, with the other electrons relaxed and the nuclei held, as in the main line of an X-ray photoelectron spectrum (XPS). It counts from the clean face's vacuum level, with the substrate's own lines held where they are on the clean face, as spectra are aligned in practice. A measured spectrum counts from the sample's Fermi level, and so lies several eV lower, so it's the distances between the lines here, the substrate's included, that compare with one. A shift is this line less the other, so that a positive one is a higher binding energy. Its initial-state part is the change in the depth of the shell's Kohn–Sham level without a hole, and its final-state part is the rest, which is negative where the hole is better screened. Satellites, multiplets and vibrations are left out.", "method": "Plane-wave PAW DFT in VASP 6.6.1, in r²SCAN, HSE06 and PBEsol, all on that one structure, with a cutoff of 450 eV, real-space projectors, Gaussian smearing of 0.05 eV, a shifted 2×2 mesh, and the Coulomb kernel cut off across the vacuum. The PAW files are Ge_d, H and Br_GW. Each energy is the difference of two self-consistent total energies, with and without the hole (ΔSCF). The hole is spherical and has no spin, and the rest of the core is frozen. The runs have no spin. The electron leaves the slab. Our own classical correction turns the thin slab, with a hole in every cell, into a thick solid with one hole. It treats the hole as a charge in a layered dielectric (after Komsa and Pasquarello, Phys. Rev. Lett. 110, 095505, 2013), whose permittivity is the slab's own answer to a field in r²SCAN. With a hole the bands' fillings are held, with few or no empty bands, so VASP's warnings of too few bands and of their order are expected. The energy is minimised until a step gains under 3 meV, or for at most 16 steps (twice, if those still gain over 30), in PBEsol from the ground state's orbitals, and then in each other functional from the last one's. That aims at the state which grows out of the ground state, though where the hole pulls an empty level down, electrons can drift into it. Ge's 3d shell is in the valence, so a hole in its 3p shell stands in for one in 3d. HSE06 took one point of that mesh, plus r²SCAN's change from there to the whole mesh. Charges are Bader's, from critic2, and count the hole's own. They're only a rough guide to a shift, since a hole makes its atom's basin swell, and the border between two atoms of one element moves easily. So a species' gain of Bader electrons overstates what the hole draws from the slab, most of all where its atom is bonded to the surface. A bond here is a distance within about 0.4 Å of the sum of two covalent radii.", "scale": "The calculation gives only differences, so each functional is made to match one measured line of each element, which no shift depends on: Br 3d5/2 at 77.36 eV in HBr gas (as given by Beach, 1985); Ge 3d5/2 at 36.85 eV in GeH4 gas (our estimate from the unresolved doublet's 36.9 eV in Perry and Jolly, 1973, on a later calibration).", "known_errors": "Our lab check was on bare and ended faces of Si, Ge, diamond and SiC, small organic molecules on Si and Ge, and bare III–V faces. r²SCAN missed 31 measured shifts between two lines of one element in one sample by 0.12 eV on average, or 25% of their mean size (HSE06 by 0.12 eV and PBEsol by 0.14 eV), and by 0.6 at most, and had the right sign in 24 of the 25 of 0.2 eV or more. It missed 6 distances between lines of unlike elements by 0.17 eV on average, or 0.06% (HSE06 by 0.16 eV and PBEsol by 0.24 eV), and by 0.3 at most. In a change of those from one species or surface to another it missed by 0.23 eV, or 25% of the changes' mean size. That met our own marks. It had no case like this one, with such a species on this sort of substrate, so these values' errors may be larger. On the molecules by which we chose the PAW files, r²SCAN's shifts differed on average from those of all-electron PySCF, whose whole core relaxes, by 0.08 eV for Br (3%; 4 molecules; 0.01 eV in the final-state part alone) and 0.04 eV for Ge (1%; 5 molecules; 0.10 eV in the final-state part alone). In tests on a few insulators and semiconductors, a line moved by 0.03 eV on average and 0.16 at most with the holes twice as far apart, at the same coverage (21 holes, in PBEsol); by 0.03 eV on average and 0.10 at most with a thicker slab (9 holes, in PBEsol); by 0.01 eV on average and 0.08 at most with a finer k-mesh (15 holes, in PBEsol); by 0.03 eV on average and 0.13 at most with a cutoff of 600 eV and exact projectors (9 holes, in r²SCAN). No shift of a surface species from a free molecule was checked against measurements, and such a one also has the error of the face's vacuum level. The lines are for this coverage, and include the field of the species in the other cells. In three PBEsol tests outside metals, a quarter of the coverage moved a line by 0.14 to 0.37 eV, or 14 to 27% of the species' change to the vacuum level. A line also depends on its structure: bonds 0.02 Å shorter moved one molecule's Hf 4f by 0.22 eV.", "substrate": {"about": "Its own lines are of a hole on one atom near the clean slab's middle, which is only 4 Å under its outermost atoms, moved by their initial-state shifts to the mean of that element's atoms there.", "binding_energy_eV": {"Ge 3d5/2": {"r²SCAN": 33.8, "HSE06": 33.82, "PBEsol": 33.82}}, "standard_deviation_of_those_atoms'_levels_in_r²SCAN_eV": {"Ge": 0.07}, "electronic_permittivity_in_the_slab's_middle_in_r²SCAN": 15.9, "change_of_the_vacuum_level_from_the_clean_face's_in_r²SCAN_eV": 0.24}, "lines": [{"line": "Br 3d5/2", "atom": "Br1", "which_is": "Br, bonded to Ge of the surface", "atoms_like_it_with_itself": 1, "bond_lengths_ang": {"surface Ge": [2.35]}, "height_over_the_clean_face's_outermost_heavy_atom_ang": 1.7, "binding_energy_eV": {"r²SCAN": 73.42, "HSE06": 73.38, "PBEsol": 73.42}, "shifts": [{"from": "free HBr's Br bonded to H", "eV": {"r²SCAN": -3.94, "HSE06": -3.98, "PBEsol": -3.94}, "initial-state_part_in_r²SCAN_eV": -0.75, "final-state_part_in_r²SCAN_eV": -3.19}], "in_r²SCAN": {"bader_charge_without_and_with_the_hole_e": [-0.48, 0.13], "species'_gain_of_bader_electrons_with_the_hole": 0.39, "correction_for_the_hole's_images_already_included_eV": 2.46}}, {"line": "Ge 3d5/2", "atom": "Ge2", "which_is": "surface Ge bonded to 3 Ge, and to Br of the species", "atoms_like_it_with_itself": 1, "bond_lengths_ang": {"Ge": [2.46, 2.46, 2.51], "species Br": [2.35]}, "height_over_the_clean_face's_outermost_heavy_atom_ang": -0.5, "binding_energy_eV": {"r²SCAN": 34.17, "HSE06": 34.22, "PBEsol": 34.16}, "shifts": [{"from": "the substrate's own line", "eV": {"r²SCAN": 0.37, "HSE06": 0.4, "PBEsol": 0.34}, "initial-state_part_in_r²SCAN_eV": 0.23, "final-state_part_in_r²SCAN_eV": 0.14}], "in_r²SCAN": {"bader_charge_without_and_with_the_hole_e": [0.35, 0.06], "correction_for_the_hole's_images_already_included_eV": 2.18}}, {"line": "Ge 3d5/2", "atom": "Ge3", "which_is": "surface Ge bonded to H and 3 Ge", "atoms_like_it_with_itself": 1, "bond_lengths_ang": {"H": [1.54], "Ge": [2.45, 2.45, 2.51]}, "height_over_the_clean_face's_outermost_heavy_atom_ang": -0.4, "binding_energy_eV": {"r²SCAN": 34.0, "HSE06": 34.04, "PBEsol": 33.99}, "shifts": [{"from": "the substrate's own line", "eV": {"r²SCAN": 0.2, "HSE06": 0.21, "PBEsol": 0.17}, "initial-state_part_in_r²SCAN_eV": 0.03, "final-state_part_in_r²SCAN_eV": 0.17}], "in_r²SCAN": {"bader_charge_without_and_with_the_hole_e": [0.33, 0.02], "correction_for_the_hole's_images_already_included_eV": 2.19}}], "agreement_of_the_functionals": {"shifts_whose_sign_they_agree_on": 3, "shifts_whose_sign_they_disagree_on": 0, "their_mean_span": "0.05 eV, or 3% of the shifts' mean size"}, "clean_face's_top_atoms'_binding_energies_in_r²SCAN_eV": ["Ge bonded to 3 Ge, 0.0 Å deep: 33.29", "Ge bonded to 4 Ge, 1.6 Å deep: 33.65", "Ge bonded to 3 Ge, 0.8 Å deep: 33.86"], "structure": {"about": "In Å, with z along the outward normal. The atoms with lines are numbered, and the rest of the species and the slab's nearest atoms follow.", "cell_ang": [[11.313, 0.0, 0.0], [0.0, 11.313, 0.0], [0.0, 0.0, 22.0]], "atoms": ["Br1 0.00 0.00 0.00", "Ge2 -0.54 0.54 -2.22", "Ge3 -2.31 2.31 -2.12", "H -2.69 2.69 -0.68", "Ge -1.42 4.22 -3.38", "Ge -4.22 1.42 -3.37", "Ge -1.64 -1.36 -3.33", "Ge 1.36 1.64 -3.33"]}, "run_times": ["the ground state of a slab in VASP, in PBEsol and then r²SCAN, with its answer to a field (74 atoms): 1,271 s on 16 vCPUs (AMD EPYC).", "the ground state of a slab in VASP, in PBEsol and then r²SCAN and then HSE06 (74 atoms): 2,080 s on 16 vCPUs (AMD EPYC).", "a core hole of a slab in VASP, in PBEsol and then r²SCAN, 3 runs (74 atoms): 470 to 762 s each on 16 vCPUs (AMD EPYC).", "a core hole of a slab in VASP, in PBEsol and then r²SCAN and then HSE06, 3 runs (74 atoms): 1,325 to 2,155 s each on 16 vCPUs (AMD EPYC)."]}